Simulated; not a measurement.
{"formula": "Rb2PuSnSe4", "space_group": "P2/m", "property": "band gap", "method": {"name": "HSE06, without phonons or spin–orbit coupling", "program": "dft", "known_error": "In our tests HSE06 left no gap in two magnets that are measured to have one of about 1 eV or more."}, "notes": ["The calculation keeps the crystal's symmetry, so it could miss a gap that needs orbitals or charges to order, or atoms to pair.", "The remaining notes are on the crystal's structure and ground state.", "A partly filled 5f shell has several states in r²SCAN, and a calculation can end in one that is up to 0.1 eV per atom above the lowest, with another gap and another ranking of the magnetic orders.", "r²SCAN puts the filled 5f levels of plutonium too high and the empty ones too low, so the real gap may be much wider than r²SCAN's.", "The ground state's two gaps alone don't show whether spin–orbit coupling has inverted the bands.", "r²SCAN+rVV10 can choose the wrong magnetic order, or give one to a crystal that really has none."], "caution": "Some of these results are doubtful; see the notes after them.", "structure": {"cell": {"a": 7.482, "b": 4.283, "c": 8.154, "beta": 107.27}, "sites": [["Rb", "1a", 0, 0, 0], ["Rb", "1e", 0.5, 0.5, 0], ["Pu", "1f", 0, 0.5, 0.5], ["Sn", "1g", 0.5, 0, 0.5], ["Se", "2m", 0.2256, 0, 0.696], ["Se", "2n", 0.2558, 0.5, 0.3039]], "relaxed_in": "r²SCAN+rVV10", "starting_structure": "a calculated one from the Alexandria database"}, "values": {"band_gap_eV": 0.0}, "ground_state": {"method": "r²SCAN+rVV10", "program": "dft", "energy_above_hull_meV_per_atom": 45, "band_gap_eV": 0.26, "band_gap_with_spin_orbit_eV": 0.15, "magnetic_order": "antiferromagnetic"}, "notes_on_the_results": {"notes": ["HSE06 closes the semilocal gap, though in our runs on magnetic salts it nearly always widened so narrow a gap, so its electrons may have settled in another state.", "The remaining notes are on the crystal's structure and ground state.", "The ground state's moments on plutonium are the spins alone, without the orbital moments that spin–orbit coupling brings. The real moments on plutonium, and their order, may be quite different, or they may vanish.", "A run with spin–orbit coupling can settle in several states, so it was started both afresh and from the saved density of a run without the coupling. The start from the density gives the values with the coupling, since it ended 21 meV per Pu atom below the fresh start, which had a gap of 0.17 eV. These starts can't rule out a still lower state. Each run that read the density was on the DFT code, and its time includes a repeat of the run that saved it."]}, "run_times": {"this_property": ["HSE06 single point with band energies, 4 runs (16 atoms, 16 k-points, bands at 4 k-points, spin-polarised): 9.2 to 86 min each on 16 vCPUs, summing to 2.2 h.", "PBEsol+U single point, 3 runs (16 atoms, 9 k-points, spin-polarised): 22 to 42 s each on 4 vCPUs (Intel Xeon), summing to 96 s.", "PBEsol+U single point (16 atoms, 9 k-points, spin-polarised): 38 s on 16 vCPUs (Intel Xeon).", "PBEsol+U search for the lowest filling of the orbitals (16 atoms, 9 k-points, spin-polarised, light settings): 5.9 min on 4 vCPUs (Intel Xeon).", "HSE06 single point with band energies, with its SCF unconverged (16 atoms, 16 k-points, bands at 4 k-points, spin-polarised): 6.9 min on 16 vCPUs (Intel Xeon).", "Together these used 38 vCPU-hours."]}}